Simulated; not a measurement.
{"formula": "Rb6Si10O23", "space_group": "Amm2", "property": "band gap under pressure", "method": {"name": "r²SCAN, from cells of slightly less and more volume with the shape and atoms relaxed, at 0 K", "program": "dft", "known_error": "In our tests of r²SCAN on nine mostly stiff crystals without moments, the gap's dE/d ln V was on average 1.0 eV from the measured one and its dE/dP 7 meV per GPa, though a soft crystal's error per GPa can be many times that."}, "notes": ["The remaining notes are on the crystal's structure and ground state.", "The gap in r²SCAN is typically 20 to 30% too narrow, by our tests."], "structure": {"cell": {"a": 8.06, "b": 16.308, "c": 9.344}, "sites": [["Rb", "2a", 0, 0, 0], ["Rb", "2b", 0.5, 0, 0.0076], ["Rb", "4d", 0, 0.1215, 0.6356], ["Rb", "4e", 0.5, 0.1189, 0.6487], ["Si", "4c", 0.1997, 0, 0.3559], ["Si", "8f", 0.1906, 0.1955, 0.9734], ["Si", "8f", 0.3119, 0.1731, 0.2745], ["O", "2a", 0, 0, 0.3256], ["O", "4c", 0.2481, 0, 0.5184], ["O", "4d", 0, 0.1872, 0.0346], ["O", "4e", 0.5, 0.1854, 0.3337], ["O", "8f", 0.1906, 0.2147, 0.3906], ["O", "8f", 0.2493, 0.1208, 0.881], ["O", "8f", 0.2705, 0.077, 0.2582], ["O", "8f", 0.2999, 0.2159, 0.1191]], "relaxed_in": "r²SCAN", "starting_structure": "a measured one from the Crystallography Open Database"}, "values": {"gap_slope_with_pressure_meV_per_GPa": 104, "gap_slope_with_log_volume_eV": -4.14, "least_direct_gap_slope_with_log_volume_eV": -4.32, "hydrostatic_bulk_modulus_GPa": 40.0}, "ground_state": {"method": "r²SCAN", "program": "dft", "energy_above_hull_meV_per_atom": 0, "band_gap_eV": 5.13, "magnetic_order": "none"}, "notes_on_the_results": {"notes": ["With 2% less and more volume (steps of 0.02 in ln V), and the shape and atoms relaxed, the pressure changes by +0.84 and −0.76 GPa, which is a bulk modulus of 40.0 GPa. Each 1% of volume changes a by 0.39%, b by 0.31% and c by 0.30%.", "The r²SCAN gap changes by +84 meV when squeezed and by −82 meV when stretched, so dE/d ln V is −4.14 eV and dE/dP is 103.6 meV per GPa.", "The least direct gap changes by +87 meV when squeezed and by −86 meV when stretched, so its dE/d ln V is −4.32 eV and its dE/dP is 108.2 meV per GPa."]}, "run_times": {"this_property": ["r²SCAN relaxation in a fixed cell, 6 runs (39 atoms, 72 k-points): from 28 s (2 steps) to 1.7 min (6 steps) on 16 vCPUs (AMD EPYC), summing to 5.2 min.", "r²SCAN single point with band energies, 3 runs (39 atoms, 16 k-points): from 20 s (bands at 25 k-points) to 26 s (bands at 34 k-points) on 16 vCPUs (AMD EPYC), summing to 68 s.", "Together these used 1.7 vCPU-hours."]}}